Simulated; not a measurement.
{"film": "amorphous In–Ga–Zn oxide (In:Ga:Zn = 4:1:1)", "defect": "one added O", "series": "Added O atoms in amorphous In–Ga–Zn oxide (In:Ga:Zn = 4:1:1), from site to site", "method": "Plane-wave PAW DFT in our DFT code, at the one k-point (¼, ¼, ¼) and at the film's own fixed lattice. r²SCAN found the structures, with the middle of a smooth cutoff at 330 eV in the searches and then at 540 eV. HSE06, DD-PBE0 and HISS are single points at those structures, at 510 eV. DD-PBE0 has 1/ε∞ = 0.257 of exact exchange, by the film's calculated ε∞, and HISS is a double range-separated hybrid. An even number of electrons was relaxed without spin, and then tested for a lower magnetic state in r²SCAN, but in the hybrids only at a peroxide's saddles with a narrow gap. \"HSE06, relaxed\" is no single point, but has each structure converged again in HSE06. At each charge DFT relaxed starting structures about the site. Where a first round of those gave a form of the wanted sort, with an even number of electrons, a learned potential proposed more. The lowest form of that sort was taken, which needn't be the lowest in the cell. Where hops were searched, it then settled, step by step, into any lower minimum that it reaches with its charge kept, either over less than 0.2 eV or, if that minimum is no hop away, by a way no higher than its lowest hop. The film wasn't annealed about it. At −2 the added O is an oxide ion like the rest, and is taken to be the one that is left over when all O are matched to the perfect film's sites by the least movement. At 0 two O are bonded, as a peroxide. The first starts lay within about 3.5 Å of the chosen O, and were followed wherever they relaxed to. The charge −1, which has one hole within 4.2 Å of the added O, was searched from their forms. A single hole counts as trapped if two atoms have at least 0.45 of its spin in r²SCAN, by Hirshfeld's moments. r²SCAN tends to spread a hole, and to distort the film too little about it. It may find none where a hybrid would, and the hybrids' single points may bind one too weakly. That, or a missed form, would make the correlation energy U too low. So a hole was also relaxed in HSE06 directly, with the metals pushed back from one O near the defect, and the spin set there. It began from r²SCAN's lowest minimum, or from the form with no hole, and r²SCAN's starts may include its result. In \"HSE06, relaxed\", levels and comparisons between sites take the lower of the two forms, unless that hole went over 4.2 Å away. Where it's over 0.1 eV the lower, those comparisons leave out the other methods' values that involve this charge, as a film's means always do. They leave out those values in every method where HSE06's hole didn't stay at the defect, and r²SCAN's lies over 0.2 eV above one that spread or went elsewhere. A formation energy has the Fermi level at the same method's conduction edge, counts O from ½O₂ at rest, and has Kumagai and Oba's correction for a charge's images. A level (q/q′) is the Fermi level at which those charges' lowest forms tie. Unless they say otherwise, levels are counted from the same method's conduction edge in the perfect cell, with its atoms at rest, so a positive one is in the band. The valence edge is that cell's highest filled level, and a level under it means that the holes would rather be in the band. Two charges' forms may lie at different places, and what is calculated from both then includes the energy of that move. The edges are from a 2×2×2 mesh through Γ. Electrons that spread over more than a quarter of the atoms are the band's, and give no value. Atoms' charges and spins, lengths and harmonic wavenumbers are r²SCAN's, the last with all but the defect's own atoms held. A free energy adds the ideal gases, those atoms' modes and an O₂'s spin states, less the chosen O's three modes for each O of the film that those atoms include or replace, and no other change in the film's vibrations or edges. To see whether the glass itself had relaxed, each of r²SCAN's forms was undone and relaxed, which can miss a gain. A form one hop away wasn't, and may include one. It's the end of a hop that was recorded, and others may end lower. In, Ga and Zn count as bonded to O, F or N within 2.65, 2.35 and 2.5 Å, and to Cl within 0.35 more. Two anions are bonded within 2.1 Å, or 2.3 with Cl. A metal's count of O leaves out an added O₂. Its bond to O is broken or made if it passes that length by 0.15 Å on both sides. Coordinates are in Å from the middle of the defect's anions, or from the O that has most of a lone hole, as are a form's distances to the chosen site and to other forms. The film's change leaves out any atom that is added or taken out, with its bonds.", "film's_making": "The film is modelled by 7 cubic, periodic and stoichiometric cells of 174 atoms, with no surface and no hydrogen of their own. A learned potential cooled each from a melt, at 10 K/ps from 1,900 to 700 K, at no pressure. 1 more of this film's cells was dropped for beginning to crystallise. r²SCAN relaxed the cells to zero pressure, though a cube keeps a shear stress of about 1 GPa, and aged them: it put a vacancy (neutral, and +2) or a proton at each O, or a hydride beside each metal atom, relaxed, undid that and relaxed again, and kept any form that was over 0.04 eV lower with no O–O or metal–metal bond. A wider search can still find lower ones. A sputtered or ALD film isn't made so, and its structure may differ.", "known_errors": "At 30 sites of ten such defects in three compositions, r²SCAN's search was repeated with up to twice the starts and other random shakes. Of their 55 forms, 51 kept their energy within 0.05 eV. The other four differed by 0.3 to 0.5 eV (20 to 35% of r²SCAN's mean gap), two each way, so a search can miss a lower form. In cells four times as large, relaxed again in r²SCAN at the lower cutoff and with no new search, 55 formation energies moved by 0.13 eV, and 39 levels by 0.12 (root mean squares; both about 9% of that gap). Those of charged added O, of two holes and of two trapped electrons moved by up to 0.5. At the same structures, 16 r²SCAN levels differed in VASP by 0.04 eV, and 47 formation energies by 0.08 (root mean squares; 3 and 6% of that gap). From each method's conduction edge, 27 two-electron levels of added O, and of N, F or Cl in an O's place, lay on average 0.60 eV higher in r²SCAN than in the RPA with G₀W₀'s edge, and 0.42 higher in HSE06 (20 and 14% of G₀W₀'s gap). DD-PBE0's and HISS's differed from the RPA's by 2 and 4% of it (root mean squares).", "lab_check": "No energy or level of this defect in an amorphous film was compared with a measurement, so those and their trends with composition are unchecked. We found no sound measured energy of a peroxide of In, Ga or Zn. In crystals, the enthalpies of making Li₂O₂, SrO₂ and BaO₂ from their metals' oxides and O₂ were compared with measured ones, at 298 K and with r²SCAN's harmonic modes. HSE06's were too high by 0.29 eV for each added O (a root mean square; 49% of their size), which misses our bar of 0.2 eV, DD-PBE0's by 49%, HISS's by 41% and r²SCAN's by 27%. HSE06's changes between metals were off by 17% of the measured changes, within our bar of 50%. HSE06's gap of amorphous InGaZnO₄ is 21% under measured ones, and DD-PBE0's and HISS's are 8 to 9% over.", "cell": {"atoms": "In48 Ga12 Zn12 O102", "side_Å": 13.17, "film's_density_g/cm³": 6.37}, "site": "cell 5, site 151, an O that was chosen at random, apart from its cell's others", "cell's_gap_eV": {"r²SCAN": 1.22, "HSE06": 2.22, "DD-PBE0": 2.98, "HISS": 3.11, "HSE06, relaxed": 2.3}, "calculated_static_permittivity_in_the_correction": 14.0, "charges": [{"charge": "0", "starting_structures": "45", "it_is": "a peroxide ion", "bonds": ["O–O at 1.491 Å"], "its_anions": [{"atom": "O", "its_metals_(and_how_many_O_each_has)": "Ga at 1.94 Å (4 O), Zn at 2.11 Å (5 O), In at 2.47 Å (6 O)", "Bader_charge_e": -0.74}, {"atom": "O", "its_metals_(and_how_many_O_each_has)": "In at 2.25 Å (6 O), In at 2.29 Å (6 O)", "Bader_charge_e": -0.67}], "from_the_chosen_site_Å": 4.28, "film's_change": {"furthest_move": "O by 0.65 Å", "move_over_0.5_Å": "1 O"}, "atoms_within_3.5_Å_xyz": "O -0.03 -0.74 -0.05; O 0.03 0.74 0.05; Ga -1.83 -1.30 -0.48; Zn 0.73 -1.51 1.76; O 0.60 0.06 -2.62; In 1.14 1.97 -1.47; O -0.18 0.08 2.70; In -1.02 1.81 1.79; In 1.67 -1.56 -1.65; O -2.47 0.03 -1.52; O 2.51 -1.52 0.51; Ga -1.31 0.50 -2.95; O -0.77 2.24 -2.49; O -2.78 -1.84 0.95", "its_own_atoms'_wavenumbers_cm⁻¹": [829, 499, 468, 335, 245, 168], "formation_energy_eV": {"r²SCAN": 0.72, "HSE06": 0.99, "DD-PBE0": 0.99, "HISS": 1.04, "HSE06, relaxed": 0.99}, "to_add_for_a_free_energy_eV": {"against": "0.2 bar of O₂"}}, {"charge": "−1", "starting_structures": "23, of which 10 trapped their charge on other atoms", "its_anions": [{"atom": "O", "its_metals_(and_how_many_O_each_has)": "In at 2.13 Å (6 O), In at 2.15 Å (6 O)", "Bader_charge_e": -0.77, "spin": 0.82}], "atoms_with_at_least_0.1_of_the_hole's_spin": [{"atom": "O", "its_metals_(and_how_many_O_each_has)": "In at 2.13 Å (6 O), In at 2.15 Å (6 O)", "Bader_charge_e": -0.77, "spin": 0.82, "is_the_defect's_own_atom": true}], "from_the_chosen_site_Å": 5.21, "film's_change": {"furthest_move": "Zn by 1.12 Å", "move_over_0.5_Å": "1 Zn and 3 O", "bonds_broken": "3 In–O, 1 Ga–O and 1 Zn–O", "bonds_made": "3 In–O and 2 Zn–O"}, "atoms_within_3.5_Å_xyz": "O 0.00 0.00 0.00; In 1.26 0.86 -1.48; In -0.94 0.71 1.79; O -0.70 1.07 -2.47; O -0.09 -1.09 2.61; O -2.45 1.41 0.27; O -2.18 -1.25 -1.41; O 0.39 -2.86 -0.12; O 0.68 -1.10 -2.63; O 0.67 2.13 1.93; Ga -1.41 -2.66 -0.48; In -1.43 2.55 -1.24; O 0.75 2.93 -1.00; Ga -1.19 -0.70 -2.90; O 3.16 0.57 -0.53; Zn 0.71 -2.73 1.76", "formation_energy_eV": {"r²SCAN": 0.02, "HSE06": 0.23, "DD-PBE0": -0.12, "HISS": -0.3, "HSE06, relaxed": 0.17}, "of_which_the_images'_correction_in_r²SCAN_eV": 0.11, "the_hole_as_it_relaxed_in_HSE06_directly,_with_that_method's_lengths_and_spins": {"its_anions": [{"atom": "O", "its_metals_(and_how_many_O_each_has)": "In at 2.11 Å (6 O), In at 2.14 Å (6 O)", "spin": 0.87}], "atoms_with_at_least_0.1_of_the_hole's_spin": [{"atom": "O", "its_metals_(and_how_many_O_each_has)": "In at 2.11 Å (6 O), In at 2.14 Å (6 O)", "spin": 0.87, "is_the_defect's_own_atom": true}], "from_the_chosen_site_Å": 5.46, "from_the_other_charges'_forms_Å": {"0": 1.5, "−2": 5.5}, "film's_change": {"furthest_move": "O by 0.20 Å"}, "formation_energy_eV": {"HSE06, relaxed": 0.17}}}, {"charge": "−2", "starting_structures": "39", "it_is": "an oxide ion", "its_anions": [{"atom": "O", "its_metals_(and_how_many_O_each_has)": "In at 2.07 Å (5 O), Ga at 2.08 Å (5 O), In at 2.15 Å (5 O), In at 2.30 Å (6 O)", "Bader_charge_e": -1.28}], "from_the_chosen_site_Å": 7.84, "film's_change": {"furthest_move": "O by 1.84 Å", "move_over_0.5_Å": "6 O and 1 In", "bonds_broken": "6 In–O and 2 Ga–O", "bonds_made": "5 In–O"}, "atoms_within_3.5_Å_xyz": "O 0.00 0.00 0.00; In -0.81 -1.89 -0.18; Ga 1.99 0.43 -0.43; In -0.73 2.01 -0.10; In 0.42 0.02 2.26; O 1.20 1.97 -1.19; O 0.96 -2.09 1.34; O 2.22 0.61 1.42; O -2.51 -0.84 0.66; O 2.19 -1.32 -1.06; O -0.62 1.82 2.01; O -1.60 2.16 -1.98; Ga -0.44 1.40 -3.17", "its_own_atoms'_wavenumbers_cm⁻¹": [607, 433, 332], "formation_energy_eV": {"r²SCAN": -0.69, "HSE06": -0.8, "DD-PBE0": -1.48, "HISS": -1.86, "HSE06, relaxed": -0.86}, "of_which_the_images'_correction_in_r²SCAN_eV": 0.34, "to_add_for_a_free_energy_eV": {"against": "0.2 bar of O₂"}}], "between_the_charges'_forms_in_r²SCAN_Å": {"0 and −1": 1.2, "0 and −2": 6.7, "−1 and −2": 5.9}, "levels_from_the_conduction_edge_eV": {"(0/−2)": {"r²SCAN": -0.71, "HSE06": -0.89, "DD-PBE0": -1.24, "HISS": -1.45, "HSE06, relaxed": -0.93}, "(0/−1)": {"r²SCAN": -0.7, "HSE06": -0.76, "DD-PBE0": -1.1, "HISS": -1.34, "HSE06, relaxed": -0.82}, "(−1/−2)": {"r²SCAN": -0.72, "HSE06": -1.03, "DD-PBE0": -1.37, "HISS": -1.56, "HSE06, relaxed": -1.03}}, "those_levels_over_the_valence_edge_eV": {"(0/−2)": {"r²SCAN": 0.51, "HSE06": 1.33, "DD-PBE0": 1.74, "HISS": 1.65, "HSE06, relaxed": 1.37}, "(0/−1)": {"r²SCAN": 0.52, "HSE06": 1.47, "DD-PBE0": 1.87, "HISS": 1.76, "HSE06, relaxed": 1.47}, "(−1/−2)": {"r²SCAN": 0.51, "HSE06": 1.19, "DD-PBE0": 1.61, "HISS": 1.55, "HSE06, relaxed": 1.27}}, "correlation_energy_U,_the_second_electron's_level_less_the_first's_eV": {"r²SCAN": -0.02, "HSE06": -0.28, "DD-PBE0": -0.26, "HISS": -0.22, "HSE06, relaxed": -0.21}, "stablest_of_these_charges_at_the_conduction_edge,_before_any_hop": {"r²SCAN": "−2", "HSE06": "−2", "DD-PBE0": "−2", "HISS": "−2", "HSE06, relaxed": "−2"}, "those_methods_agree_on_it": true, "notes": ["At charge −2, this is the form into which it settled while its hops were searched, 0.27 eV under the first search's lowest in r²SCAN.", "At charge −2, the film doesn't go back once the defect is undone, but in r²SCAN stays 0.20 eV over where it began."], "note_on_the_runs": "A run of rough relaxations has up to four, with the time of all and the steps of the longest.", "run_times": ["rough r²SCAN relaxations of a search, in our DFT code, 61 runs (174 to 175 atoms): 79 to 1,784 s each on 4 vCPUs (AMD EPYC, AMD EPYC 9755, Intel Xeon).", "relaxations with a learned potential, and not DFT, 2 runs (175 atoms): 6 to 8 s each on one shared H100.", "r²SCAN relaxation and single point, in our DFT code, 7 runs (174 to 175 atoms): 196 to 499 s each on 8 vCPUs (AMD EPYC, Intel Xeon).", "single points in HSE06, DD-PBE0, HISS, with the search for lower states, in our DFT code, 5 runs (175 atoms): 40 to 139 s each on one H100.", "HSE06 relaxation and single point, in our DFT code, 7 runs (175 atoms): 23 to 115 s each on one H100.", "r²SCAN force constants by finite differences, in our DFT code, 4 runs (174 to 175 atoms): 323 to 1,421 s each on 8 vCPUs (AMD EPYC, AMD EPYC 9755, Intel Xeon).", "the molecule O₂ in each method, in our DFT code (2 atoms): 58 s on one H200.", "rough r²SCAN relaxations of a search, in our DFT code (174 atoms): 53 s on 8 vCPUs (AMD EPYC).", "r²SCAN relaxation and single point, in our DFT code (174 atoms): 18 s on one H200.", "single points in HSE06, DD-PBE0, HISS, with the search for lower states, in our DFT code (174 atoms): 40 s on one H200.", "HSE06 relaxation and single point, in our DFT code (174 atoms): 23 s on one H200.", "single points in r²SCAN, HSE06, DD-PBE0, HISS, with the search for lower states, in our DFT code (174 atoms): 136 s on one H200.", "single points in HSE06, with the search for lower states, in our DFT code (174 atoms): 39 s on one H200."]}